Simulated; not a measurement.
{"formula": "Rb2Zn3S4", "space_group": "Ibam", "property": "orbital make-up of the electronic states", "method": {"name": "r²SCAN, with Löwdin's projections of the states", "program": "our DFT code", "known_error": "In our tests on 61 crystals, our DFT code and VASP agreed within 0.05 eV on a centre and 1 point on a share nine times in ten, but another choice of orbitals often changes a share by 10 to 60% of itself, and typically moves a centre by 0.1 eV, or by 0.3 for an early metal's d and 0.7 for a metal's p."}, "notes": ["Our DFT code projects the states on free atoms' orbitals, made orthogonal by Löwdin's method, and our own script averages over energy, so counts and shares are approximate.", "A shell's centre is the mean energy of the middle 80% of its filled states, over all its element's atoms, and its marks are the means around their 10% and 90% points. Its count includes its share of the bonds, so a formally empty shell has one too.", "In our tests against measurement (in arXiv:1505.05245 and arXiv:2007.11150), r²SCAN put the d states of Zn and Cd 1.6 to 3.2 eV too high.", "Energies are from the valence-band top, and states are counted down to −17 eV. A shell may have gaps between its marks, so its centre is a mean and needn't be a level. Weight in a distant band can pull a mark far out, and the centre too.", "The shares of the highest filled and the lowest empty state are means over any states that are degenerate with them. Those within 0.3 eV can differ, since a flatter band nearby can outweigh that state.", "These states are calculated without spin–orbit coupling, which would split Rb 4p.", "The remaining notes are on the crystal's structure and ground state.", "The gap in r²SCAN is typically 20 to 30% too narrow, by our tests."], "caution": "Some of these results are doubtful; see the notes after them.", "values": {"filled_shells": {"Rb 4p": {"electrons_per_atom": 6.0, "centre_eV": -10.41, "lower_mark_eV": -10.6, "upper_mark_eV": -10.3}, "Zn 3d": {"electrons_per_atom": 10.0, "centre_eV": -5.85, "lower_mark_eV": -6.2, "upper_mark_eV": -5.2}, "S 3p": {"electrons_per_atom": 5.3, "centre_eV": -1.78, "lower_mark_eV": -4.6, "upper_mark_eV": -0.4}}, "shares_within_0.3_eV_of_the_valence_band_top_percent": {"S 3p": 91, "Zn 3d": 6, "the rest": 2}, "shares_within_0.3_eV_of_the_conduction_band_bottom_percent": {"S 3p": 9, "the rest": 91}, "shares_of_the_highest_filled_state_percent": {"S 3p": 91, "Zn 3d": 7, "the rest": 2}, "shares_of_the_lowest_empty_state_percent": {"S 3p": 5, "the rest": 95}}, "structure": {"cell": {"a": 5.747, "b": 11.108, "c": 13.54}, "sites": [["Rb", "8j", 0.2337, 0.379, 0], ["Zn", "4a", 0, 0, 0.25], ["Zn", "8g", 0, 0.2754, 0.25], ["S", "16k", 0.2218, 0.1326, 0.1517]], "relaxed_in": "r²SCAN", "starting_structure": "a calculated one from the Materials Project"}, "ground_state": {"method": "r²SCAN", "program": "our DFT code", "energy_above_hull_meV_per_atom": 0, "magnetic_order": "none"}, "notes_on_the_results": {"notes": ["The highest energy at which Rb 4p holds most of the states is −10.18 eV, and the next band begins 3.85 eV above that.", "The rest of the states lies in shells that aren't named, such as most elements' outer s, or in no orbital, as between the atoms. At the conduction-band bottom it is so large that the named shells are a poor description. Most metals' empty p shells aren't projected on, so their neighbours' counts and shares take in part of that weight."]}, "run_times": {"this_property": ["Our DFT code, r²SCAN single point with density of states (18 atoms, 5×5×5 k-mesh, 11×11×11 k-mesh for the density of states): 57 s on 16 vCPUs (AMD EPYC)."]}}